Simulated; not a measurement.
{"formula": "Y7BiSe5", "space_group": "Cmcm", "property": "orbital make-up of the electronic states", "method": {"name": "r²SCAN+rVV10, with Löwdin's projections of the states", "program": "our DFT code", "known_error": "In our tests on 61 crystals, our DFT code and VASP agreed within 0.05 eV on a centre and 1 point on a share nine times in ten, but another choice of orbitals often changes a share by 10 to 60% of itself, and typically moves a centre by 0.1 eV, or by 0.3 for an early metal's d and 0.7 for a metal's p."}, "notes": ["Our DFT code projects the states on free atoms' orbitals, made orthogonal by Löwdin's method, and our own script averages over energy, so counts and shares are approximate.", "A shell's centre is the mean energy of the middle 80% of its filled states, over all its element's atoms, and its marks are the means around their 10% and 90% points. Its count includes its share of the bonds, so a formally empty shell has one too.", "Energies are from the Fermi level, and states are counted down to −17 eV. A shell may have gaps between its marks, so its centre is a mean and needn't be a level. Weight in a distant band can pull a mark far out, and the centre too.", "Densities of states are of both spins, and are converged to about 5%, except beside narrow peaks and in dips. Those at the Fermi level are averaged over about 0.1 eV, so beside a steep edge they take in its tail.", "The rest of the states lies in shells that aren't named, such as most elements' outer s, or in no orbital, as between the atoms. Most metals' empty p shells aren't projected on, so their neighbours' counts and shares take in part of that weight.", "The d shell of Y is wide enough to take in part of the neighbours' states, so its weight in the filled states and at the Fermi level can be too high.", "These states are calculated without spin–orbit coupling, which would split Bi 6p and Se 4p."], "caution": "The crystal's structure or ground state is in some doubt; see the notes after the results.", "structure": {"cell": {"a": 4.079, "b": 13.358, "c": 24.143}, "sites": [["Y", "4c", 0, 0.4814, 0.25], ["Y", "8f", 0, 0.0968, 0.6171], ["Y", "8f", 0, 0.1832, 0.1764], ["Y", "8f", 0, 0.3611, 0.5367], ["Bi", "4c", 0, 0.8075, 0.25], ["Se", "4a", 0, 0, 0], ["Se", "8f", 0, 0.2759, 0.0708], ["Se", "8f", 0, 0.4528, 0.6405]], "relaxed_in": "r²SCAN+rVV10", "starting_structure": "a calculated one from the Alexandria database"}, "values": {"filled_shells": {"Y 4d": {"electrons_per_atom": 2.2, "centre_eV": null, "lower_mark_eV": null, "upper_mark_eV": -0.3}, "Bi 6s": {"electrons_per_atom": 1.6, "centre_eV": -11.51, "lower_mark_eV": -11.7, "upper_mark_eV": -10.9}, "Bi 6p": {"electrons_per_atom": 3.7, "centre_eV": -3.11, "lower_mark_eV": -4.2, "upper_mark_eV": -2.0}, "Se 4p": {"electrons_per_atom": 4.6, "centre_eV": -5.11, "lower_mark_eV": -6.2, "upper_mark_eV": -4.1}}, "states_at_the_fermi_level_per_eV_per_atom": 0.5, "mean_states_per_eV_per_atom_in_ranges_from_the_fermi_level": {"−1.5 to 0 eV": 0.41, "−0.3 to 0 eV": 0.53, "0 to 0.3 eV": 0.49, "0 to 1.5 eV": 0.62}, "shares_at_the_fermi_level_percent": {"Y 4d": 85, "Se 4p": 5, "Bi 6p": 1, "the rest": 9}, "states_at_the_fermi_level_per_eV_per_atom_of_its_element": {"Y 4d": 0.79, "Bi 6s": 0.01, "Bi 6p": 0.067, "Se 4p": 0.062}}, "ground_state": {"method": "r²SCAN+rVV10", "program": "our DFT code", "energy_above_hull_meV_per_atom": 1, "magnetic_order": "ferromagnetic", "kind_of_order_is_decided_in_this_method": false}, "notes_on_the_results": {"notes": ["Part of Y 4d lies far down, among the s bands, which pull its lower mark down to −9.5 eV, and can pull its centre too, which comes out at −3.01 eV, so neither is given as a value.", "Within 1.5 eV of the Fermi level the density of states, per eV and atom and averaged over about 0.1 eV, is highest (0.93) at +1.25 eV. Within 1.5 eV of the Fermi level it is lowest (0.15) at the lower end of that range.", "The remaining notes are on the crystal's structure and ground state.", "The magnetic order is undecided, since the lowest states are too close to rank with confidence. DFT often gives a metal weak moments that the real one lacks, so this one's may not be real."]}, "run_times": {"this_property": ["Our DFT code, r²SCAN+rVV10 single point with density of states, 2 runs (26 atoms, 867-point k-mesh for the density of states, spin-polarised): 11 min (243 k-points) and 16 min (588 k-points) on 16 vCPUs (Intel Xeon)."]}}